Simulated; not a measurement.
{"formula": "AsPO4", "space_group": "Pnma", "property": "dielectric response", "method": {"name": "r²SCAN perturbation theory for the field, and r²SCAN+rVV10 finite displacements for the vibrations, at 0 K", "program": "our DFT code", "known_error": "In our tests against measurements, in r²SCAN, electronic permittivities of main-group and closed-shell compounds were typically 4% too high (65 crystals), and static ones under 20 were 4% off (85, mostly measured at room temperature)."}, "notes": ["The indices and the reflectance, at normal incidence, hold well below the gap and above the vibrations, and the polarisability is by Clausius and Mossotti's relation. A single permittivity is a mean over directions, and the single index and the reflectance follow from the mean electronic permittivity. The principal indices are listed lowest first, and the birefringence is their spread.", "Tensors have x along a and y in the plane of a and b, and a Born tensor is that of the atom at its site's listed position, with a row for each direction of the field. An element's sites are numbered in the structure's order.", "The listed frequencies are harmonic, at Γ and transverse, with each degenerate set given once. Stability away from Γ wasn't calculated.", "The remaining notes are on the crystal's structure and ground state.", "The gap in r²SCAN+rVV10 is typically 20 to 30% too narrow, by our tests."], "values": {"static_permittivity": 8.47, "electronic_permittivity": 3.24, "ionic_permittivity": 5.23, "refractive_index": 1.8, "principal_refractive_indices": [1.758, 1.767, 1.87], "birefringence": 0.113, "reflectance_below_the_gap": 0.081, "electronic_polarisability_Å3_per_formula_unit": 7.58, "static_permittivity_tensor": [[5.48, 0, 0], [0, 12.3, 0], [0, 0, 7.57]], "electronic_permittivity_tensor": [[3.09, 0, 0], [0, 3.5, 0], [0, 0, 3.12]], "born_charges_e": [{"site": "As", "mean": 3.23, "tensor": [[2.9, 0, 0.61], [0, 3.73, 0], [0.84, 0, 3.07]]}, {"site": "P", "mean": 4.03, "tensor": [[3.69, 0, -0.87], [0, 4.67, 0], [0.84, 0, 3.72]]}, {"site": "O1", "mean": -1.84, "tensor": [[-1.49, 0, -0.84], [0, -1.05, 0], [-0.97, 0, -2.97]]}, {"site": "O2", "mean": -1.66, "tensor": [[-1.99, 0, -0.47], [0, -1.63, 0], [-0.12, 0, -1.37]]}, {"site": "O3", "mean": -1.88, "tensor": [[-1.56, 0.74, 0.25], [1.09, -2.86, -0.65], [0.32, -0.8, -1.22]]}], "infrared_active_frequencies_cm-1": [108, 136, 147, 165, 197, 232, 243, 272, 284, 377, 405, 442, 442, 461, 562, 575, 580, 693, 695, 898, 904, 956, 1012, 1042, 1195, 1261], "permittivity_that_each_adds": [1.2, 0.47, 0.23, 0.11, 0.0, 0.28, 0.06, 0.39, 0.65, 0.05, 0.2, 0.03, 0.0, 0.37, 0.0, 0.14, 0.02, 0.08, 0.0, 0.31, 0.43, 0.08, 0.0, 0.0, 0.1, 0.01], "other_optical_frequencies_cm-1": [61, 67, 68, 72, 115, 119, 133, 145, 152, 164, 167, 210, 211, 225, 253, 257, 280, 305, 309, 331, 386, 418, 440, 441, 452, 458, 477, 562, 574, 580, 583, 600, 671, 730, 898, 905, 907, 913, 968, 1009, 1038, 1203, 1222], "highest_polar_longitudinal_frequency_cm-1": 1268}, "structure": {"cell": {"a": 8.301, "b": 5.04, "c": 7.107}, "sites": [["As", "4c", 0.2495, 0.25, 0.1998], ["P", "4c", 0.0781, 0.25, 0.819], ["O", "4c", 0.2333, 0.25, 0.9457], ["O", "4c", 0.4208, 0.25, 0.5826], ["O", "8d", 0.0971, 0.0043, 0.6863]], "relaxed_in": "r²SCAN+rVV10", "starting_structure": "a measured one from the Crystallography Open Database"}, "ground_state": {"method": "r²SCAN+rVV10", "program": "our DFT code", "energy_above_hull_meV_per_atom": 0, "magnetic_order": "none"}, "notes_on_the_results": {"notes": ["Light that passes straight through the layers has indices of 1.767 and 1.870, which differ by 0.104.", "Of the 5.23 that the ions add to the mean permittivity, 1.20 comes from the vibration at 108 cm⁻¹ (kinetic energy 89% O), 0.65 from that at 284 cm⁻¹ (89% O and 11% As) and 0.47 from that at 136 cm⁻¹ (72% O and 20% As). The polar vibrations' mean frequency, weighted by what each adds and taken over inverse squares, is 176 cm⁻¹.", "The lowest optical vibration's kinetic energy is 61% As, 25% O and 14% P, and the highest one's 57% O and 43% P.", "The structure's symmetry forbids piezoelectricity.", "The remaining notes are on the crystal's structure and ground state.", "An estimate puts this formula's other structure higher. It rests on a stored DFT result in VASP's r²SCAN+D4, shifted by a fit to the scale of our DFT code's r²SCAN+rVV10. Only the shift depends on a structure that a learned potential relaxed."]}, "run_times": {"this_property": ["Our DFT code, r²SCAN+rVV10 finite-difference Γ-point phonons with their ground state (24 atoms, 36 k-points): 5.2 min on 16 vCPUs (AMD EPYC).", "Our DFT code, r²SCAN DFPT permittivity and Born charges with their ground state (24 atoms, 36 k-points): 72 s on 16 vCPUs (AMD EPYC).", "Together these used 1.7 vCPU-hours."]}}